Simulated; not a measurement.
{"formula": "Ca2Pd4Ga5", "space_group": "Fmmm", "property": "Bader charges", "method": {"name": "r²SCAN, with Bader's analysis of the density", "program": "our DFT code", "known_error": "In our tests on over 100 crystals, our DFT code's and VASP's mean charges of an element differed by 0.01 e in the median, and by about 0.3 e at most, in perchlorates, where our DFT code's match a calculation with all the electrons."}, "notes": ["A Bader charge is not an oxidation state: in a salt it's usually smaller, and in an alloy it also counts how the atoms share the space.", "Our own script averages the atoms' charges, and gives any maximum of the density on a bond between two like atoms of a non-metal or metalloid to those atoms.", "Electrons between the atoms, as in an electride, count as an atom's unless the density has a maximum there."], "values": {"mean_charges_e": {"Ca": 1.42, "Pd": -0.83, "Ga": 0.1}, "mean_basin_volumes_Å3": {"Ca": 14.1, "Pd": 21.8, "Ga": 17.7}}, "structure": {"cell": {"a": 5.4, "b": 9.273, "c": 16.285}, "sites": [["Ca", "8i", 0, 0, 0.364], ["Pd", "16m", 0, 0.1621, 0.1281], ["Ga", "4a", 0, 0, 0], ["Ga", "8e", 0.25, 0.25, 0], ["Ga", "8f", 0.25, 0.25, 0.25]], "relaxed_in": "r²SCAN", "starting_structure": "a calculated one from the Alexandria database"}, "ground_state": {"method": "r²SCAN", "program": "our DFT code", "energy_above_hull_meV_per_atom": 62, "magnetic_order": "none"}, "run_times": {"this_property": ["Our DFT code, r²SCAN single point with Bader charges (11 atoms, 448 k-points): 48 s on 4 vCPUs (AMD EPYC)."]}}